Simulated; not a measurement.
{"series": "H on the dangling bonds in a stack of SiO₂ on the polar faces of GaN", "what_changes": "the site", "about": "These values are gathered from the members' own records, and the series may have further members that aren't given here. A pair of members is compared in the methods that have both. The methods disagree on it if two put it in opposite orders, each by more than any stated margin, and it's otherwise too close to tell if one is within that margin. Signs are counted likewise. A percentage is null where the mean size is within the margin. Agreement between methods doesn't show that they're right.", "quantities": [{"quantity": "the binding energy against the free atoms or radicals, in eV, with the Fermi level at mid-gap in GaN", "methods_and_checks": ["Plane-wave PAW DFT, with waves that fade out about a cutoff of 510 eV and end at 561, the one k-point (¼, ¼, ¼) and 0.01 eV of Gaussian smearing. The meta-GGA r²SCAN and the screened hybrid HSE06 each relaxed all the atoms, at a fixed lattice. The learned potential PET-MAD proposed the forms. Each defect is in its lowest held charge, and a group such as OH is whole unless a note says otherwise. A layer's band edges are calculated apart, in the same functional on a k-mesh, and lined up by the potential at its inner atoms. They are the bulk material's, and lack a thin layer's confinement, though a monolayer's are those of the lone sheet. A crystal's have r²SCAN's shift from spin–orbit coupling, which nothing else has, and a glass's lie in the tails of its bands. Against 10 measured activation energies of H₂'s reaction with dangling bonds and of the H's loss, with zero-point terms, HSE06 was 0.35 eV off on average (16% of their size). That missed our marks, but beat predicting no change between like cases. The others' mean misses were: HISS 0.36 eV (17%), r²SCAN 0.39 eV (18%). At the Si and Ge of a channel, its barriers counted from H₂ in the gas were on average 0.33 eV too low (21%), and its energies to free an H atom 0.48 eV too high (18%). Some of the measured barriers count from H₂ dissolved in the oxide, which could move that first error by 0.1 eV (6%) either way. Those are all in Si, SiGe, SiC or SiO₂, and no other material's, passivant's or step's energy was checked. r²SCAN's anharmonic X–H stretches were on average 2.6% from 12 measured ones, some of them on free surfaces. That failed our check, as it did no better between like cases than predicting no change. Against 10 measured levels of dangling bonds at Si and SiC under SiO₂, HSE06 was 0.58 eV off on average (28% of the gap). That failed our check, as it did no better between like cases than predicting no change. On Si its +1/0 levels were on average 0.31 eV too low (28%), and its 0/−1 levels 0.13 eV too high (12%). On SiC those of a C adatom over a second-layer C, which may not be the measured centre, were 2.01 eV too high (62%). On the hollow site, which was tried afterwards, its +1/0 level was 0.43 eV too low (13%), and its 0/−1 level 0.92 eV too high (28%). Against 46 measured levels of main-group defects in bulk crystals, placed in the middle of such stacks' channels, HSE06 gave a value for 43, and was 0.13 eV off on average (7% of the gap). That missed our marks, but beat predicting no change between like cases. Against 24 measured levels of transition metals placed likewise, HSE06 was 0.18 eV off on average (13% of the gap). That passed our check. Against 9 measured levels in insulators, which are less surely assigned, HSE06 gave a value for 7, and was 0.54 eV off on average (8% of the insulator's calculated gap), mostly too low. That missed our marks, but beat predicting no change between like cases. Against 36 measured valence offsets at insulators, HSE06 was 0.73 eV off on average (36% of their size), mostly too low. That missed our marks, but beat predicting no change between like cases. HSE06's isotropic hyperfine couplings were a median of 22% from 9 measured ones. That missed our marks, but beat predicting no change between like cases. For SiO₂ on the polar faces of GaN, the HSE06 barrier for holes from GaN into amorphous SiO₂, at its (0001) face, is 1.16 eV (53%) under the median of 4 laboratories' measurements, which span 1.4 eV. For SiO₂ on the polar faces of GaN, the HSE06 barrier for holes from GaN into amorphous SiO₂, at its (000-1) face, is 1.60 eV (60%) under the median of 2 laboratories' measurements, which span 1.1 eV. For SiO₂ on the polar faces of GaN, the HSE06 barrier for electrons from GaN into amorphous SiO₂, at its (0001) face, is 0.31 eV (11%) over one laboratory's measurement. For SiO₂ on the polar faces of GaN, the HSE06 barrier for electrons from GaN into amorphous SiO₂, at its (000-1) face, is 1.10 eV (52%) over one laboratory's measurement."], "members": [{"member": "a dangling bond on Ga, backed by three N, at H155, 0.7 Å into the GaN from interface 1, the Ga face, (0001), of GaN under SiO₂", "note": "At mid-gap HSE06 has the charge +1 when bare, and +2 with the passivant. In HSE06's charge +2 the passivant has left the defect's own atoms, and bonds to O219. In HSE06's charge +1 the passivant has left the defect's own atoms, and bonds to O219. With the passivant: In HSE06's charge +2 and +1 every held start rebonded, so that the defect left the site at which it was made, or spread into the glass. A level to a charge that stayed includes that rearrangement, which needn't be undone when the carrier returns. With the passivant: In HSE06's charge +2 and +1 one of the stack's own H atoms has left its bond (Ga141–H155), which makes another defect. Its energy and levels include that reaction.", "HSE06": 1.94, "HISS": 2.01, "r²SCAN": 2.25}, {"member": "a dangling bond on Ga, backed by three N, at H156, 0.6 Å into the GaN from interface 1, the Ga face, (0001), of GaN under SiO₂", "note": "At mid-gap HSE06 has the charge +1 when bare, and 0 with the passivant. At the valence edge the capped site is only metastable, as HSE06 puts it 2.60 eV over the bare defect and a separate proton. The energies given are the capped site's, and no form with the H as a proton beside the bare defect is counted.", "HSE06": 1.96, "HISS": 2.04, "r²SCAN": 2.28}, {"member": "a dangling bond on N, backed by three Ga, at H173, 1.1 Å into the GaN from interface 2, the N face, (000-1), of GaN under SiO₂", "HSE06": 4.97, "HISS": 5.01, "r²SCAN": 4.92}, {"member": "a dangling bond on N, backed by three Ga, at H174, 1.0 Å into the GaN from interface 2, the N face, (000-1), of GaN under SiO₂", "HSE06": 4.91, "HISS": 4.95, "r²SCAN": 4.83}, {"member": "a dangling bond on N, backed by three Ga, at H175, 1.1 Å into the GaN from interface 2, the N face, (000-1), of GaN under SiO₂", "HSE06": 5.0, "HISS": 5.03, "r²SCAN": 4.84}, {"member": "a dangling bond on N, backed by three Ga, at H176, 1.1 Å into the GaN from interface 2, the N face, (000-1), of GaN under SiO₂", "HSE06": 4.68, "HISS": 4.73, "r²SCAN": 4.6}], "agreement": {"margin": 0.05, "all methods": {"on_each_member's_sign": {"agree": 6, "disagree": 0}, "on_each_pair's_order": {"agree": 12, "disagree": 0, "too_close_to_tell": 3}}, "HISS against HSE06": {"on_each_member's_sign": {"agree": 6, "disagree": 0}, "on_each_pair's_order": {"agree": 13, "disagree": 0, "too_close_to_tell": 2}, "mean_difference": 0.0517, "mean_absolute_difference_as_percent_of_the_mean_size": 1.3, "mean_absolute_difference_in_changes_between_members_as_percent_of_their_mean_size": 1.4}, "r²SCAN against HSE06": {"on_each_member's_sign": {"agree": 6, "disagree": 0}, "on_each_pair's_order": {"agree": 12, "disagree": 0, "too_close_to_tell": 3}, "mean_difference": 0.0433, "mean_absolute_difference_as_percent_of_the_mean_size": 4.3, "mean_absolute_difference_in_changes_between_members_as_percent_of_their_mean_size": 14.7}}}, {"quantity": "the energy that passivation takes up, in eV, with atoms exchanged with their elements and the Fermi level at mid-gap in GaN", "methods_and_checks": ["Plane-wave PAW DFT, with waves that fade out about a cutoff of 510 eV and end at 561, the one k-point (¼, ¼, ¼) and 0.01 eV of Gaussian smearing. The meta-GGA r²SCAN and the screened hybrid HSE06 each relaxed all the atoms, at a fixed lattice. The learned potential PET-MAD proposed the forms. Each defect is in its lowest held charge, and a group such as OH is whole unless a note says otherwise. A layer's band edges are calculated apart, in the same functional on a k-mesh, and lined up by the potential at its inner atoms. They are the bulk material's, and lack a thin layer's confinement, though a monolayer's are those of the lone sheet. A crystal's have r²SCAN's shift from spin–orbit coupling, which nothing else has, and a glass's lie in the tails of its bands. Against 10 measured activation energies of H₂'s reaction with dangling bonds and of the H's loss, with zero-point terms, HSE06 was 0.35 eV off on average (16% of their size). That missed our marks, but beat predicting no change between like cases. The others' mean misses were: HISS 0.36 eV (17%), r²SCAN 0.39 eV (18%). At the Si and Ge of a channel, its barriers counted from H₂ in the gas were on average 0.33 eV too low (21%), and its energies to free an H atom 0.48 eV too high (18%). Some of the measured barriers count from H₂ dissolved in the oxide, which could move that first error by 0.1 eV (6%) either way. Those are all in Si, SiGe, SiC or SiO₂, and no other material's, passivant's or step's energy was checked. r²SCAN's anharmonic X–H stretches were on average 2.6% from 12 measured ones, some of them on free surfaces. That failed our check, as it did no better between like cases than predicting no change. Against 10 measured levels of dangling bonds at Si and SiC under SiO₂, HSE06 was 0.58 eV off on average (28% of the gap). That failed our check, as it did no better between like cases than predicting no change. On Si its +1/0 levels were on average 0.31 eV too low (28%), and its 0/−1 levels 0.13 eV too high (12%). On SiC those of a C adatom over a second-layer C, which may not be the measured centre, were 2.01 eV too high (62%). On the hollow site, which was tried afterwards, its +1/0 level was 0.43 eV too low (13%), and its 0/−1 level 0.92 eV too high (28%). Against 46 measured levels of main-group defects in bulk crystals, placed in the middle of such stacks' channels, HSE06 gave a value for 43, and was 0.13 eV off on average (7% of the gap). That missed our marks, but beat predicting no change between like cases. Against 24 measured levels of transition metals placed likewise, HSE06 was 0.18 eV off on average (13% of the gap). That passed our check. Against 9 measured levels in insulators, which are less surely assigned, HSE06 gave a value for 7, and was 0.54 eV off on average (8% of the insulator's calculated gap), mostly too low. That missed our marks, but beat predicting no change between like cases. Against 36 measured valence offsets at insulators, HSE06 was 0.73 eV off on average (36% of their size), mostly too low. That missed our marks, but beat predicting no change between like cases. HSE06's isotropic hyperfine couplings were a median of 22% from 9 measured ones. That missed our marks, but beat predicting no change between like cases. For SiO₂ on the polar faces of GaN, the HSE06 barrier for holes from GaN into amorphous SiO₂, at its (0001) face, is 1.16 eV (53%) under the median of 4 laboratories' measurements, which span 1.4 eV. For SiO₂ on the polar faces of GaN, the HSE06 barrier for holes from GaN into amorphous SiO₂, at its (000-1) face, is 1.60 eV (60%) under the median of 2 laboratories' measurements, which span 1.1 eV. For SiO₂ on the polar faces of GaN, the HSE06 barrier for electrons from GaN into amorphous SiO₂, at its (0001) face, is 0.31 eV (11%) over one laboratory's measurement. For SiO₂ on the polar faces of GaN, the HSE06 barrier for electrons from GaN into amorphous SiO₂, at its (000-1) face, is 1.10 eV (52%) over one laboratory's measurement."], "members": [{"member": "a dangling bond on Ga, backed by three N, at H155, 0.7 Å into the GaN from interface 1, the Ga face, (0001), of GaN under SiO₂", "note": "At mid-gap HSE06 has the charge +1 when bare, and +2 with the passivant. In HSE06's charge +2 the passivant has left the defect's own atoms, and bonds to O219. In HSE06's charge +1 the passivant has left the defect's own atoms, and bonds to O219. With the passivant: In HSE06's charge +2 and +1 every held start rebonded, so that the defect left the site at which it was made, or spread into the glass. A level to a charge that stayed includes that rearrangement, which needn't be undone when the carrier returns. With the passivant: In HSE06's charge +2 and +1 one of the stack's own H atoms has left its bond (Ga141–H155), which makes another defect. Its energy and levels include that reaction.", "HSE06": 0.32, "HISS": 0.25, "r²SCAN": 0.08}, {"member": "a dangling bond on Ga, backed by three N, at H156, 0.6 Å into the GaN from interface 1, the Ga face, (0001), of GaN under SiO₂", "note": "At mid-gap HSE06 has the charge +1 when bare, and 0 with the passivant. At the valence edge the capped site is only metastable, as HSE06 puts it 2.60 eV over the bare defect and a separate proton. The energies given are the capped site's, and no form with the H as a proton beside the bare defect is counted.", "HSE06": 0.3, "HISS": 0.22, "r²SCAN": 0.05}, {"member": "a dangling bond on N, backed by three Ga, at H173, 1.1 Å into the GaN from interface 2, the N face, (000-1), of GaN under SiO₂", "HSE06": -2.71, "HISS": -2.75, "r²SCAN": -2.58}, {"member": "a dangling bond on N, backed by three Ga, at H174, 1.0 Å into the GaN from interface 2, the N face, (000-1), of GaN under SiO₂", "HSE06": -2.65, "HISS": -2.69, "r²SCAN": -2.5}, {"member": "a dangling bond on N, backed by three Ga, at H175, 1.1 Å into the GaN from interface 2, the N face, (000-1), of GaN under SiO₂", "HSE06": -2.73, "HISS": -2.77, "r²SCAN": -2.51}, {"member": "a dangling bond on N, backed by three Ga, at H176, 1.1 Å into the GaN from interface 2, the N face, (000-1), of GaN under SiO₂", "HSE06": -2.42, "HISS": -2.46, "r²SCAN": -2.27}], "agreement": {"margin": 0.05, "all methods": {"on_each_member's_sign": {"agree": 5, "disagree": 0, "too_close_to_tell": 1}, "on_each_pair's_order": {"agree": 12, "disagree": 0, "too_close_to_tell": 3}}, "HISS against HSE06": {"on_each_member's_sign": {"agree": 6, "disagree": 0}, "on_each_pair's_order": {"agree": 13, "disagree": 0, "too_close_to_tell": 2}, "mean_difference": -0.0517, "mean_absolute_difference_as_percent_of_the_mean_size": 2.8, "mean_absolute_difference_in_changes_between_members_as_percent_of_their_mean_size": 1.2}, "r²SCAN against HSE06": {"on_each_member's_sign": {"agree": 5, "disagree": 0, "too_close_to_tell": 1}, "on_each_pair's_order": {"agree": 12, "disagree": 0, "too_close_to_tell": 3}, "mean_difference": 0.0267, "mean_absolute_difference_as_percent_of_the_mean_size": 10.2, "mean_absolute_difference_in_changes_between_members_as_percent_of_their_mean_size": 14.4}}}]}